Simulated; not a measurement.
{"material": "amorphous GeSe₂", "nominal_atomic_percent": {"Ge": 33.33, "Se": 66.67}, "how_its_cells_were_made": "A learned potential (a NEP) cooled 6 melts of about 99 atoms (starting temperature 1200 K) at 0.7 K/ps, under 0.3 GPa, and another, PET-MAD, annealed them. VASP, in r²SCAN+rVV10 without spin, then relaxed each glass's atoms and volume at 0 K. The melts were cooled under a load, which was chosen to bring six trial glasses near their measured densities. So fast a quench leaves more disorder than a real glass has, and the composition may really crystallise or unmix.", "cell": "Number 2 of 6. One cell's values scatter about the glass's.", "atoms_in_the_cell": {"Ge": 33, "Se": 66}, "structure": {"method": "A learned potential's quench, last relaxed in r²SCAN+rVV10 by our DFT code.", "cubic_cell_side_angstrom": 14.519, "positions_angstrom": {"Ge": [[11.55, 12.64, 13.55], [12.11, 5.04, 1.8], [9.21, 12.76, 12.85], [7.65, 13.51, 1.67], [5.55, 13.28, 8.73], [8.96, 6.53, 1.94], [4.68, 7.19, 5.89], [4.47, 0.72, 2.2], [1.59, 7.95, 4.22], [9.87, 3.92, 12.03], [13.39, 7.43, 6.51], [7.26, 5.46, 10.34], [0.44, 3.75, 3.01], [2.65, 8.75, 11.98], [2.69, 0.88, 13.28], [14.42, 10.4, 13.91], [7.69, 9.98, 2.23], [0.3, 2.01, 8.92], [12.75, 4.04, 9.76], [12.98, 13.85, 6.72], [6.15, 5.67, 3.14], [14.1, 14.01, 14.19], [12.1, 2.04, 3.93], [7.95, 11.25, 10.49], [0.23, 11.13, 4.95], [10.35, 3.48, 1.09], [2.2, 7.93, 0.65], [5.05, 7.31, 9.5], [3.47, 1.25, 10.37], [12.08, 10.35, 6.15], [4.57, 14.03, 5.56], [10.55, 6.93, 10.29], [3.68, 3.12, 4.83]], "Se": [[2.56, 6.7, 13.21], [2.27, 13.98, 11.42], [8.36, 4.66, 0.59], [1.09, 12.27, 0.25], [6.5, 12.65, 5.35], [7.35, 9.33, 4.5], [5.75, 0.68, 10.1], [1.6, 3.5, 5.62], [12.13, 13.9, 0.98], [13.86, 7.48, 4.06], [5.33, 8.25, 3.78], [8.98, 9.85, 8.86], [7.44, 13.58, 7.29], [5.98, 8.29, 7.49], [7.45, 8.07, 0.85], [7.53, 3.56, 11.72], [2.38, 7.21, 6.34], [8.36, 5.91, 4.11], [2.59, 2.15, 8.36], [14.34, 9.91, 7.02], [9.5, 12.86, 3.02], [4.38, 10.05, 12.95], [9.85, 10.86, 1.84], [5.4, 4.91, 5.47], [6.14, 11.66, 1.6], [6.51, 7.52, 11.35], [3.48, 9.94, 0.62], [8.06, 14.42, 14.05], [13.78, 14.37, 8.9], [4.26, 14.21, 0.09], [2.18, 10.27, 3.91], [2.8, 6.66, 2.6], [3.53, 13.1, 7.5], [2.93, 8.33, 9.68], [12.64, 10.95, 3.91], [14.04, 1.35, 2.92], [10.64, 3.04, 9.97], [12.62, 4.4, 4.18], [13.54, 3.5, 7.59], [11.34, 0.81, 5.82], [10.94, 2.46, 13.54], [12.06, 10.32, 13.72], [9.05, 13.36, 10.54], [8.24, 10.59, 12.75], [3.71, 2.96, 2.4], [0.48, 13.42, 5.46], [10.86, 9.3, 10.12], [5.27, 1.75, 5.95], [0.58, 9.86, 11.69], [14.4, 2.95, 11.07], [12.81, 6.39, 9.86], [3.23, 13.78, 3.64], [14.47, 8.59, 0.91], [13.1, 13.64, 12.06], [9.98, 1.91, 2.82], [3.6, 2.78, 12.21], [5.64, 11.22, 9.92], [6.77, 0.92, 2.72], [5.21, 4.95, 9.22], [0.76, 1.54, 14.45], [10.99, 8.31, 6.25], [11.18, 7.24, 1.76], [8.95, 6.08, 8.76], [11.36, 12.19, 7.43], [10.05, 6.26, 12.49], [14.04, 4.88, 0.64]]}}, "density": {"method": "The volume that VASP's r²SCAN+rVV10 gave after the learned potential's quench.", "known_error": "It was about 4% under the measured density in 32 chalcogenide glasses and films.", "g_per_cm3": 4.13}, "thermal_conductivity": {"method": "Calculated by the harmonic theory of Allen and Feldman, in r²SCAN+rVV10 without spin, by our plane-wave PAW DFT code. That relaxed the cell's atoms again at its volume, to 0.003 eV/Å, and found its force constants by perturbation theory, at 300 eV and Γ. They were interpolated to 4×4×4 wavevectors, with the long-ranged forces of the Born charges. A mode's diffusivity sums its couplings to the others by the heat flux, and we gave that sum's delta function a Gaussian's standard deviation of 0.42 meV, which is four spacings of the lower half of the modes. The modes have Bose–Einstein statistics, and the structure is frozen at every temperature. Anharmonicity, the long free paths of sound waves, any electrons' heat and a film's interfaces are left out.", "known_error": "It usually reads low, and it failed its check on changes. For about 35 chalcogenide glasses and films at room temperature, it gave a median of about 0.75 of the measured value, and 0.6 to 1.15 for eight in ten. Most bulk selenides read about 0.7, as did Ge₂Sb₂Te₅, the best-measured film, while one laboratory's films and two Te-rich glasses mostly read high. It followed the changes among bulk Ge–Ga–Se glasses, but among like tellurides it did worse than assuming none. Other temperatures are unchecked, and many such glasses soften or crystallise below 600 K.", "at_300_k_w_per_m_k": 0.154, "along_x_y_and_z_at_300_k_w_per_m_k": [0.163, 0.141, 0.157], "by_temperature_w_per_m_k": {"100 K": 0.134, "150 K": 0.145, "200 K": 0.15, "250 K": 0.153, "300 K": 0.154, "400 K": 0.156, "500 K": 0.156, "600 K": 0.157}}, "dielectric_response": {"method": "Perturbation theory in r²SCAN+rVV10 by our DFT code, on one shifted k-point, with the ions' part from the harmonic modes at Γ. One soft mode can dominate that part in a cell.", "known_error": "These weren't checked against measurements, and defect levels in a quenched cell's gap can inflate them. In 99 chalcogenide cells the electronic constant was a median 6% above that of a method in VASP, and the static one 9%.", "electronic_dielectric_constant": 6.13, "static_dielectric_constant": 8.64, "mean_born_charges_e": {"Ge": 2.34, "Se": -1.17}}, "run_times": ["r²SCAN+rVV10 relaxation, perturbation theory with a field and Allen–Feldman sums in our DFT code (99 atoms): 1,181 s on 16 vCPUs (AMD EPYC)."]}